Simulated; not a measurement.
{"formula": "KVP4O12", "space_group": "C2/m", "property": "Bader charges", "method": {"name": "r²SCAN+U (U = 1 eV on V), with Bader's analysis of the density", "program": "our DFT code", "known_error": "In our tests on over 100 crystals, our DFT code's and VASP's mean charges of an element differed by 0.01 e in the median, and by about 0.3 e at most, in perchlorates, where our DFT code's match a calculation with all the electrons."}, "notes": ["Sites are numbered by element in the order of the structure's list, and are given only where an element's atoms differ by 0.05 e or more.", "A Bader charge is not an oxidation state: in a salt it's usually smaller, and in an alloy it also counts how the atoms share the space.", "Our own script averages the atoms' charges, and gives any maximum of the density on a bond between two like atoms of a non-metal or metalloid to those atoms.", "The remaining notes are on the crystal's structure and ground state.", "In our tests on oxides, the gap in r²SCAN with a U missed measured ones by 0.5 eV on average, and was about as often too wide as too narrow.", "r²SCAN+U can choose the wrong magnetic order, or give one to a crystal that really has none."], "caution": "The crystal's structure or ground state is in some doubt; see the notes after the results.", "structure": {"cell": {"a": 16.894, "b": 12.298, "c": 5.237, "beta": 101.44}, "sites": [["K", "4i", 0.0924, 0, 0.7347], ["V", "4e", 0.25, 0.25, 0], ["P", "8j", 0.0761, 0.2212, 0.1683], ["P", "8j", 0.1874, 0.3804, 0.4696], ["O", "4g", 0, 0.2839, 0], ["O", "4i", 0.3454, 0, 0.6033], ["O", "8j", 0.0518, 0.1226, 0.2901], ["O", "8j", 0.1064, 0.3141, 0.3805], ["O", "8j", 0.1375, 0.2089, 0.9955], ["O", "8j", 0.2123, 0.3735, 0.7596], ["O", "8j", 0.2494, 0.351, 0.3135]], "relaxed_in": "r²SCAN+U (U = 1 eV on V)", "starting_structure": "a guess, made by putting other elements into another crystal's structure, and relaxing or resizing it with learned potentials"}, "values": {"mean_charges_e": {"K": 0.91, "V": 2.08, "P": 3.88, "O": -1.54}, "charges_of_unlike_sites_e": {"O1": -1.59, "O2": -1.6, "O3": -1.54, "O4": -1.6, "O5": -1.5, "O6": -1.5, "O7": -1.53}, "mean_basin_volumes_Å3": {"K": 20.6, "V": 7.9, "P": 2.9, "O": 16.6}}, "ground_state": {"method": "r²SCAN+U", "program": "our DFT code", "energy_above_hull_meV_per_atom": 0, "magnetic_order": "ferromagnetic", "kind_of_order_is_decided_in_this_method": false}, "notes_on_the_results": {"notes": ["The basins leave out 10% of the cell, where the density is under 0.001 electrons per bohr³.", "The remaining notes are on the crystal's structure and ground state.", "The magnetic order is undecided, since the lowest states are too close to rank with confidence.", "The gap depends on the order: in r²SCAN+U and on the same k-points, another state, with opposed spins and no net moment, has a gap that is 0.06 eV wider."]}, "run_times": {"this_property": ["Our DFT code, r²SCAN+U single point with Bader charges (36 atoms, 84 k-points, spin-polarised): 2.0 min on 16 vCPUs (Intel Xeon)."]}}